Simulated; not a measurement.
{"material": "amorphous Hf₆₇Si₂₅La₈ oxide", "family": "amorphous high-κ oxides", "design": {"base": "Hf", "second": "La", "second_percent": 8, "third": "Si", "third_percent": 25, "fourth": null, "fourth_percent": 0, "nitrogen": 0}, "nominal_atomic_percent": {"Hf": 22.64, "La": 2.7, "O": 66.22, "Si": 8.45}, "method": "One cell of this glass, which learned potentials quenched from the melt and DFT then relaxed. One cell's values scatter about the glass's. Springs kept the hot anions from pairing. So fast a quench leaves more disorder than a real glass has, and the composition may really crystallise or unmix. VASP then calculated the cells in r²SCAN+rVV10 at one k-point, without spin. A cell counts as relaxed if no force is over 0.15 eV/Å. A learned potential proposes how the ions follow a strain or a field, and directions in which it slides are pinned. That can leave one cell's modulus a fifth too high. The moduli are Voigt's averages, an upper bound. Neighbours are counted within 1.32 times the cation's usual distance to its three nearest anions, and their means are over the cations. The mean bond length averages each kind of bond's median. The formation energy is from the elements' crystals and molecules, whose runs had their own cutoff and k-meshes, with no correction. The electrons' responses are plain r²SCAN's. The spectrum is of independent electrons on a finer mesh, with the empty bands raised by HSE06's shift. Tauc's line is fitted where α is 30,000 to 200,000 per cm, and no gap is given where it ends well below the cells' lowest transitions. The index is at 633 nm, from ε∞ in a finite field, with that spectrum's dispersion.", "check_against_measurements": {"summary": "Against measurements on dense films and bulk glasses of oxides and oxynitrides, this method's mean error, and its root-mean-square error in a change, were: density 1% low and 5% (45 cases); Young's modulus 18% low and 21% (29 cases); index 1% high and 3% (34 cases); dielectric constant κ 3% low and 37% (76 cases); Tauc gap 13% low and 23% (31 cases, and 1 with no value). Over amorphous materials of all sorts, they were 1% high and 2% for 50 bond lengths, and 1% high and 13% for 53 coordination numbers. No formation energy or thermal conductivity was compared.", "properties": {"density": {"bar": "met", "least_change_taken_as_resolved": "12%"}, "Young's modulus": {"bar": "missed, with an error in a change of 21% (23% among films), against a bar of 11% and 64% for predicting no change", "least_change_taken_as_resolved": "26%"}, "refractive index": {"bar": "missed, with an error in a change of 4.1% among films, against a bar of 3.5% and 19% for predicting no change", "least_change_taken_as_resolved": "7%"}, "dielectric constant κ": {"bar": "missed, with an error in a change of 37% (45% among films), against a bar of 15% and 90% for predicting no change", "least_change_taken_as_resolved": "57%"}, "Tauc gap": {"bar": "missed, with an error in a change of 23%, against a bar of 9% and 39% for predicting no change", "least_change_taken_as_resolved": "26%"}, "mean bond length": {"bar": "missed, with an error in a change of 2.7% among films, against a bar of 2% and 22% for predicting no change", "least_change_taken_as_resolved": "4%"}, "mean coordination number": {"bar": "missed, with an error in a change of 13% (15% among films), against a bar of 10% and 69% for predicting no change", "least_change_taken_as_resolved": "17%"}}}, "atoms_in_the_cell": {"Hf": 23, "La": 2, "O": 67, "Si": 9}, "density_g_per_cm3": 7.017, "youngs_modulus_gpa": 102.586, "mean_coordination": 5.676, "mean_bond_length_angstrom": 2.037, "formation_energy_ev_per_atom": -3.515, "bulk_modulus_gpa": 76.943, "shear_modulus_gpa": 40.142, "failures": [], "structure_from_the_learned_potential": {"cubic_cell_side_angstrom": 11.083, "positions_angstrom": {"Hf": [[6.889, 2.87, 2.577], [2.38, 1.844, 5.693], [0.976, 0.808, 8.377], [6.325, 5.769, 0.748], [3.942, 10.545, 8.183], [9.024, 9.621, 8.265], [9.452, 4.586, 1.181], [3.706, 5.498, 2.989], [0.498, 6.515, 3.18], [10.21, 3.506, 4.347], [10.333, 0.405, 5.176], [1.449, 4.775, 7.207], [3.31, 7.562, 5.496], [6.356, 5.152, 4.885], [10.479, 0.579, 0.081], [9.226, 5.076, 7.091], [1.68, 8.182, 8.474], [7.754, 3.229, 9.693], [1.374, 2.748, 2.095], [9.922, 6.831, 9.891], [0.489, 3.612, 9.905], [2.424, 5.75, 11.014], [6.22, 8.583, 3.455]], "La": [[7.004, 9.256, 0.128], [7.006, 1.21, 5.806]], "O": [[5.309, 8.246, 5.501], [7.031, 1.657, 10.641], [5.528, 10.556, 6.892], [4.798, 9.85, 2.69], [0.206, 8.055, 2.007], [0.707, 2.156, 4.325], [1.862, 3.765, 0.43], [2.081, 6.131, 1.866], [7.477, 8.706, 7.242], [5.95, 7.182, 10.409], [3.152, 8.857, 7.128], [6.861, 1.925, 8.163], [2.67, 3.688, 6.155], [2.955, 1.125, 7.5], [2.628, 9.027, 4.213], [2.627, 8.909, 1.423], [9.843, 10.744, 3.425], [8.942, 8.592, 10.125], [11.022, 5.409, 0.018], [6.581, 7.427, 1.768], [9.241, 2.044, 5.303], [3.955, 1.398, 4.561], [4.267, 7.5, 3.124], [5.179, 1.996, 2.16], [1.045, 7.714, 10.59], [8.289, 6.391, 8.466], [8.506, 6.006, 0.044], [0.88, 0.421, 6.312], [8.875, 3.457, 2.821], [9.177, 10.741, 6.548], [0.945, 1.648, 10.229], [10.817, 1.915, 1.536], [6.451, 4.787, 9.502], [2.123, 6.268, 4.333], [7.439, 10.605, 9.211], [4.267, 5.479, 0.791], [8.757, 0.059, 0.956], [2.024, 4.828, 9.199], [4.931, 0.585, 9.495], [2.614, 1.205, 2.264], [10.249, 7.157, 4.703], [10.922, 4.57, 5.947], [9.361, 6.133, 2.61], [1.977, 10.158, 8.944], [3.204, 3.497, 3.123], [10.723, 5.472, 8.456], [5.405, 6.793, 8.017], [4.895, 9.154, 9.359], [0.708, 2.848, 7.991], [4.5, 5.727, 5.005], [5.893, 4.929, 2.795], [8.692, 5.029, 4.962], [6.952, 5.132, 6.854], [0.503, 10.155, 0.481], [10.253, 0.091, 9.096], [1.976, 6.72, 6.984], [9.619, 3.213, 10.59], [7.385, 3.94, 0.83], [6.509, 3.18, 4.597], [8.847, 3.498, 8.008], [3.278, 7.131, 9.606], [7.396, 6.983, 4.342], [10.739, 8.294, 8.271], [6.986, 9.949, 4.907], [7.654, 9.56, 2.438], [0.215, 4.444, 2.805], [7.587, 1.052, 3.184]], "Si": [[8.924, 6.473, 4.128], [1.098, 8.731, 0.864], [3.851, 1.92, 3.012], [8.495, 10.94, 2.557], [4.814, 7.574, 9.33], [6.349, 9.278, 6.257], [3.462, 8.949, 2.816], [6.712, 5.864, 8.298], [6.49, 0.847, 9.336]]}}, "structure_relaxed_by_dft": {"cubic_cell_side_angstrom": 11.054, "positions_angstrom": {"Hf": [[6.877, 2.854, 2.563], [2.381, 1.834, 5.672], [0.987, 0.806, 8.355], [6.315, 5.741, 0.752], [3.931, 10.526, 8.174], [9.003, 9.59, 8.246], [9.446, 4.539, 1.183], [3.701, 5.478, 2.98], [0.498, 6.502, 3.173], [10.187, 3.495, 4.349], [10.318, 0.391, 5.163], [1.452, 4.764, 7.183], [3.3, 7.535, 5.482], [6.347, 5.138, 4.863], [10.421, 0.615, 0.049], [9.198, 5.089, 7.07], [1.673, 8.16, 8.451], [7.739, 3.226, 9.661], [1.373, 2.732, 2.102], [9.901, 6.811, 9.879], [0.505, 3.601, 9.877], [2.407, 5.729, 10.998], [6.192, 8.562, 3.446]], "La": [[6.979, 9.236, 0.136], [6.989, 1.203, 5.785]], "O": [[5.293, 8.226, 5.478], [7.032, 1.647, 10.624], [5.517, 10.521, 6.887], [4.772, 9.84, 2.687], [0.183, 8.048, 2.005], [0.715, 2.144, 4.3], [1.868, 3.75, 0.434], [2.069, 6.124, 1.872], [7.458, 8.66, 7.226], [5.93, 7.157, 10.392], [3.16, 8.834, 7.12], [6.838, 1.923, 8.143], [2.672, 3.682, 6.122], [2.957, 1.131, 7.478], [2.586, 8.993, 4.196], [2.606, 8.889, 1.398], [9.845, 10.704, 3.403], [8.913, 8.569, 10.109], [11.013, 5.385, 0.029], [6.555, 7.405, 1.767], [9.231, 2.028, 5.291], [3.968, 1.377, 4.556], [4.238, 7.487, 3.115], [5.178, 1.957, 2.138], [1.006, 7.704, 10.561], [8.267, 6.394, 8.461], [8.492, 5.967, 0.053], [0.884, 0.413, 6.301], [8.843, 3.454, 2.83], [9.144, 10.705, 6.524], [0.958, 1.64, 10.199], [10.758, 1.975, 1.505], [6.435, 4.78, 9.472], [2.115, 6.227, 4.335], [7.42, 10.578, 9.179], [4.252, 5.46, 0.802], [8.729, 0.057, 0.95], [2.025, 4.837, 9.171], [4.91, 0.602, 9.489], [2.597, 1.168, 2.269], [10.218, 7.15, 4.708], [10.891, 4.562, 5.938], [9.347, 6.106, 2.6], [1.973, 10.13, 8.926], [3.214, 3.466, 3.105], [10.697, 5.46, 8.444], [5.367, 6.783, 8.001], [4.892, 9.146, 9.356], [0.723, 2.848, 7.962], [4.491, 5.719, 4.988], [5.89, 4.912, 2.778], [8.665, 5.016, 4.938], [6.941, 5.153, 6.827], [0.474, 10.161, 0.469], [10.22, 0.106, 9.056], [1.978, 6.709, 6.973], [9.606, 3.185, 10.533], [7.38, 3.909, 0.816], [6.497, 3.167, 4.58], [8.821, 3.497, 7.966], [3.256, 7.138, 9.611], [7.368, 6.972, 4.324], [10.703, 8.277, 8.24], [6.973, 9.926, 4.896], [7.636, 9.524, 2.44], [0.223, 4.425, 2.805], [7.583, 1.043, 3.176]], "Si": [[8.899, 6.468, 4.113], [1.064, 8.732, 0.855], [3.853, 1.877, 2.997], [8.486, 10.898, 2.552], [4.793, 7.566, 9.322], [6.335, 9.247, 6.242], [3.431, 8.938, 2.799], [6.692, 5.871, 8.278], [6.472, 0.847, 9.32]]}}, "run_times": ["melt and quench on the learned potential PET-MAD-S 1.6 (with VASP's single points, to correct its pressure), 6 runs (98 to 101 atoms): 4,155 to 7,763 s each on 4 vCPUs (AMD EPYC, Intel Xeon).", "r²SCAN+rVV10 relaxation in VASP, 6 runs (98 to 101 atoms): 459 to 1,752 s each on 16 vCPUs (AMD EPYC, Intel Xeon).", "r²SCAN response to a field in VASP, 4 runs (98 to 101 atoms): 1,023 to 2,203 s each on 16 vCPUs (AMD EPYC, Intel Xeon).", "r²SCAN+rVV10 force constants in VASP, 4 runs (98 to 101 atoms): 861 to 1,756 s each on 16 vCPUs (AMD EPYC, Intel Xeon).", "r²SCAN+rVV10 elastic constants in VASP, 5 runs (98 to 101 atoms): 1,393 to 2,506 s each on 16 vCPUs (AMD EPYC).", "HSE06 levels in VASP, 4 runs (98 to 101 atoms): 276 to 369 s each on 16 vCPUs (AMD EPYC, Intel Xeon).", "r²SCAN optical spectrum in VASP, 4 runs (98 to 101 atoms): 641 to 1,029 s each on 16 vCPUs (AMD EPYC).", "r²SCAN+rVV10 elastic constants in VASP, with no result: 1,231 s on 16 vCPUs (AMD EPYC)."]}